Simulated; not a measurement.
{"formula": "Zr2AlN", "space_group": "P6_3/mmc", "property": "Bader charges", "method": {"name": "r²SCAN, with Bader's analysis of the density", "program": "our DFT code", "known_error": "In our tests on over 100 crystals, our DFT code's and VASP's mean charges of an element differed by 0.01 e in the median, and by about 0.3 e at most, in perchlorates, where our DFT code's match a calculation with all the electrons."}, "notes": ["A Bader charge is not an oxidation state: in a salt it's usually smaller, and in an alloy it also counts how the atoms share the space.", "Our own script averages the atoms' charges, and gives any maximum of the density on a bond between two like atoms of a non-metal or metalloid to those atoms.", "Electrons between the atoms, as in an electride, count as an atom's unless the density has a maximum there."], "values": {"mean_charges_e": {"Zr": 1.46, "Al": -0.97, "N": -1.95}, "mean_basin_volumes_Å3": {"Zr": 14.7, "Al": 24.0, "N": 12.3}}, "structure": {"cell": {"a": 3.244, "c": 14.398}, "sites": [["Zr", "4f", "1/3", "2/3", 0.5888], ["Al", "2c", "1/3", "2/3", 0.25], ["N", "2a", 0, 0, 0]], "relaxed_in": "r²SCAN", "starting_structure": "a calculated one from the Materials Project"}, "ground_state": {"method": "r²SCAN", "program": "our DFT code", "energy_above_hull_meV_per_atom": 57, "magnetic_order": "none"}, "run_times": {"this_property": ["Our DFT code, r²SCAN single point with Bader charges (8 atoms, 900 k-points): 15 s on 4 vCPUs (AMD EPYC)."]}}